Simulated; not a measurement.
{"formula": "MnPt12Zn3", "space_group": "P4/mmm", "property": "magnetic moments under pressure", "method": {"name": "r²SCAN, from cells of slightly less and more volume with the shape and atoms relaxed, at 0 K", "program": "dft", "known_error": "In our tests of r²SCAN on three strongly magnetic metals, the net moment's fall with pressure was within 12% of the measured one in two of them, but three times too small in YFe₂, and in 29 crystals whose d ln m/d ln V was 1 or more, another meta-GGA found no magnetic order in half, and typically differed by a factor of two in the rest."}, "notes": ["The values leave out spin–orbit coupling.", "The remaining notes are on the crystal's structure and ground state.", "r²SCAN can give a metal moments that are too large, or that the real one lacks, and can choose the wrong order."], "caution": "The crystal's structure or ground state is in some doubt; see the notes after the results.", "structure": {"cell": {"a": 3.9, "c": 15.574}, "sites": [["Mn", "1a", 0, 0, 0], ["Pt", "1c", 0.5, 0.5, 0], ["Pt", "1d", 0.5, 0.5, 0.5], ["Pt", "2h", 0.5, 0.5, 0.25], ["Pt", "4i", 0, 0.5, 0.1253], ["Pt", "4i", 0, 0.5, 0.3751], ["Zn", "1b", 0, 0, 0.5], ["Zn", "2g", 0, 0, 0.2513]], "relaxed_in": "r²SCAN", "starting_structure": "a calculated one from the Alexandria database"}, "values": {"log_moment_slope_with_log_volume": 0.54, "hydrostatic_bulk_modulus_GPa": 233}, "ground_state": {"method": "r²SCAN", "program": "dft", "energy_above_hull_meV_per_atom": 0, "magnetic_order": "ferromagnetic", "kind_of_order_is_decided_in_this_method": false}, "notes_on_the_results": {"notes": ["With 2% less and more volume (steps of 0.02 in ln V), and the shape and atoms relaxed, in the same magnetic order, the pressure changes by +4.91 and −4.41 GPa, which is a bulk modulus of 233 GPa. Each 1% of volume changes a by 0.34% and c by 0.33%.", "The integral of the spin density's size, which is 0.33 μB per atom, changes by −1.07% when squeezed and by +1.08% when stretched, so d ln m/d ln V is 0.54. The net moment changes by −0.043 and +0.041 μB per formula unit.", "The remaining notes are on the crystal's structure and ground state.", "The magnetic order is undecided, since the lowest states are too close to rank with confidence."]}, "run_times": {"this_property": ["r²SCAN relaxation in a fixed cell, 5 runs (16 atoms, 392 k-points, spin-polarised): from 38 s (1 step) to 92 s (4 steps) on 16 vCPUs (Intel Xeon), summing to 5.5 min."]}}